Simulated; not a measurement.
{"formula": "LiSr2Fe2N3", "space_group": "C2/c", "property": "magnetocrystalline anisotropy and orbital moments", "method": {"name": "r²SCAN with spin–orbit coupling, by second variation with a local stand-in for r²SCAN's exchange–correlation kernel in the spins' response", "program": "dft", "known_error": "On insulators with first-row d³ or high-spin d⁵ ions in our tests, it missed the measured anisotropy by up to 0.35 meV per magnetic atom."}, "notes": ["Orbital moments are means over a site's atoms, within atomic spheres, in second variation, and positive where parallel to the atom's spin.", "The finest k-mesh has 512 points, with 138 empty bands and a smearing of 0.05 eV.", "The anisotropy is for 0 K, and includes the dipolar energy. We haven't tested the orbital moments against measurements.", "An element's sites are numbered as they come in the structure.", "The remaining notes are on the crystal's structure and ground state.", "r²SCAN can choose the wrong magnetic order, or give one to a crystal that really has none."], "caution": "Some of these results are doubtful; see the notes after them.", "values": {"anisotropy_constant_MJ_per_m3": 0.063, "anisotropy_energy_meV_per_magnetic_atom": 0.024, "easy_axis": "[1 0 −0.69]", "hard_axis": "[0.72 0 1]", "direction_is_clear_of_the_known_error": false, "orbital_moments_μB": {"spins along [1 0 −0.69]": {"Fe": 0.031, "N2": -0.002}, "spins along b": {"Fe": 0.035, "N2": 0.002}}}, "structure": {"cell": {"a": 6.56, "b": 11.387, "c": 6.558, "beta": 93.45}, "sites": [["Li", "4e", 0, 0.1855, 0.25], ["Sr", "8f", 0.2452, 0.0664, 0.901], ["Fe", "8f", 0.1305, 0.2956, 0.6076], ["N", "4e", 0, 0.5878, 0.25], ["N", "8f", 0.1375, 0.1389, 0.5152]], "relaxed_in": "r²SCAN", "starting_structure": "a calculated one from the Materials Project"}, "ground_state": {"method": "r²SCAN", "program": "dft", "energy_above_hull_meV_per_atom": 0, "magnetic_order": "antiferromagnetic"}, "notes_on_the_results": {"notes": ["In the calculated order, spins are opposed in all of the Fe–Fe pairs at 2.41 Å and in all at 2.61 Å. The real crystal's pattern can be another.", "Spin–orbit coupling is added to the collinear state by second variation. In r²SCAN the spin moments within atomic spheres are Fe ±2.44, N2 ±0.04 μB. Without spin–orbit coupling, and on a rough k-mesh, the gap is about 0.7 eV.", "The easiest direction comes out as [1 0 −0.69]. Spins along b cost 0.0242 meV per magnetic atom more, and along [0.72 0 1], the hardest, 0.1988. The barrier between the first two is K = 0.063 MJ/m³, to within about 0.003 from the k-points and their smearing. K is less than semilocal functionals usually miss by in an insulator, so which direction is easier isn't settled.", "In meV per magnetic atom, the energy along b less that along [1 0 −0.69] is made of +0.073 from spin–orbit coupling in second variation and −0.048 from the dipolar fields of every atom's moment, an anion's too (without a sample's shape). Half the change in each element's spin–orbit energy is Li +0.000, Sr −0.003, Fe +0.078, N −0.001. That splits what two elements cause together equally between them, and would add up to the first part if second order were exact.", "The remaining notes are on the crystal's structure and ground state.", "Without a U, the gap in r²SCAN of a compound with moments on an open d shell can be several times too narrow."]}, "run_times": {"this_property": ["r²SCAN single point with force-theorem magnetic anisotropy, 2 runs (16 atoms, 4×4×4 k-mesh, spin-polarised): 66 s and 2.9 min (8×8×8 k-mesh for the non-self-consistent bands) on 16 vCPUs (AMD EPYC).", "pymatgen, Ewald sums of magnetic dipoles: 2 s on 4 vCPUs (AMD EPYC).", "Together these used 65 vCPU-minutes."]}}